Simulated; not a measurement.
{"formula": "SrCd3Ti4O12", "space_group": "Im-3", "property": "Bader charges", "method": {"name": "r²SCAN, with Bader's analysis of the density", "program": "our DFT code", "known_error": "In our tests on over 100 crystals, our DFT code's and VASP's mean charges of an element differed by 0.01 e in the median, and by about 0.3 e at most, in perchlorates, where our DFT code's match a calculation with all the electrons."}, "notes": ["A Bader charge is not an oxidation state: in a salt it's usually smaller, and in an alloy it also counts how the atoms share the space.", "Our own script averages the atoms' charges, and gives any maximum of the density on a bond between two like atoms of a non-metal or metalloid to those atoms.", "The remaining notes are on the crystal's structure and ground state.", "The gap in r²SCAN is typically 20 to 30% too narrow, by our tests."], "values": {"mean_charges_e": {"Sr": 1.62, "Cd": 1.35, "Ti": 2.35, "O": -1.26}, "mean_basin_volumes_Å3": {"Sr": 14.6, "Cd": 13.7, "Ti": 6.8, "O": 11.8}}, "structure": {"cell": {"a": 7.657}, "sites": [["Sr", "2a", 0, 0, 0], ["Cd", "6b", 0, 0.5, 0.5], ["Ti", "8c", 0.25, 0.25, 0.25], ["O", "24g", 0, 0.2042, 0.2874]], "relaxed_in": "r²SCAN", "starting_structure": "a calculated one from the Open Quantum Materials Database"}, "ground_state": {"method": "r²SCAN", "program": "our DFT code", "energy_above_hull_meV_per_atom": 15, "magnetic_order": "none"}, "run_times": {"this_property": ["Our DFT code, r²SCAN single point with Bader charges (20 atoms, 6×6×6 k-mesh): 30 s on 4 vCPUs (Intel Xeon)."]}}